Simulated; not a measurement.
{"formula": "In2O3", "space_group": "Ia-3", "property": "a dopant's or impurity's charge states, levels and formation energy", "of": {"defect": "C on In's site", "site": ["In", "24d", 0.2839, 0, 0.25]}, "series": ["Guests on In's site in In2O3 (Ia-3)", "C on In's site in different crystals"], "results": {"r²SCAN": {"method": {"name": "r²SCAN supercell at one k-point, searched from several starting structures in PBEsol, corrected for its size, and set against HSE06's band edges, with the energies of the states that are stable or nearly so from a larger supercell of 160 atoms", "program": "VASP 6.6.1 for the supercells and the alignment of the band edges, and our DFT code for the host's permittivities, gap in HSE06 and competing phases, with our own scripts for the search, the relaxations and the size correction", "known_error": "As it's run here, 16 levels of single donors were 0.12 eV from measured ones on average, or 39% of their mean depth. It gave no value for 4 more, which may be the harder ones. The tests of the method as it's run here weren't blind: the calculation, and our rules for which values count, were refined after results on those cases had been seen, though nothing was fitted to them. With earlier builds and no larger supercell, a blind test missed our pass mark on 20 donors, whose depths were 0.15 eV from measured ones on average (75% of the mean depth). Formation energies were checked only for 8 interstitial 3d metals in Si, and were 0.43 eV (16%) from measured ones on average, and mostly too low.", "formation_energies": "They are VASP's, all lowered by 0.12 eV, which is our DFT code's difference from it on single points at a charge of +1, each with its own elements. That is because VASP's PAW files here are lighter."}, "values": {"host_band_gap_in_HSE06_eV": 2.6, "stable_charges": [1, 0], "transition_levels": [{"charges": "+1/0", "rests_on": "a hydrogen-like model with r²SCAN's band mass", "above_valence_band_eV": 2.58, "below_conduction_band_eV": 0.03, "kind": "shallow donor"}], "formation_energy_with_fermi_level_at_valence_band_top_eV": {"+1": -0.19, "0": 2.39}, "formation_energy_with_fermi_level_in_mid_gap_eV": 1.11, "growth_for_these_energies": {"favours_the_defect": "most", "chemical_potentials_from_elements_at_0_K_eV": {"C": 0.0, "In": -1.57}, "in_equilibrium_with": ["elemental C", "solid CO₂ from the Materials Project"]}}, "bader_charges": {"method": "Bader's partition of r²SCAN's density in our DFT code, on VASP's structures and spins, in units of e. They are usually much smaller than formal charges.", "by_the_cell's_charge": {"+1": {"guest": 2.29, "atom_that_it_replaces": 1.95, "nearest_neighbours": [{"element": "O", "count": 3, "mean_charge": -1.28, "in_the_perfect_crystal": -1.3}]}}}, "second_code": {"method": "Our DFT code repeated the stable states in r²SCAN as single points on VASP's structures and spins, with its own PAW files and its own energies of the elements. It then searched each for a lower electronic state, with the spin free and the atoms held. The structures, the band edges, any change in a larger supercell and any hydrogen-like estimate are taken from the first calculation, so those aren't checked.", "formation_energy_from_the_elements_in_mid_gap": {"VASP_eV": 2.8, "dft_eV": 2.68, "difference_as_percent": -4.5}, "search_by_charge": {"+1": "It found no state more than 0.05 eV lower."}}}, "HSE06": {"method": {"name": "HSE06 supercell at one k-point, with the atoms relaxed from where r²SCAN left them after a search in PBEsol, and corrected for its size, with r²SCAN's changes of energy in a larger supercell of 160 atoms", "program": "Our DFT code, after the semilocal runs in VASP 6.6.1, with our own scripts for the search, the relaxations and the size correction", "known_error": "As it's run here, 19 levels of single donors were 0.10 eV from measured ones on average, or 32% of their mean depth. It gave no value for 1 more, which may be the harder ones. The tests of the method as it's run here weren't blind: the calculation, and our rules for which values count, were refined after results on those cases had been seen, though nothing was fitted to them. With an earlier build of VASP, no larger supercell and the atoms held, a blind test missed our pass mark on 20 donors, whose depths were 0.13 eV from measured ones on average (59% of the mean depth)."}, "values": {"host_band_gap_eV": 2.61, "stable_charges": [1, 0], "transition_levels": [{"charges": "+1/0", "rests_on": "a hydrogen-like model with r²SCAN's band mass", "above_valence_band_eV": 2.58, "below_conduction_band_eV": 0.03, "kind": "shallow donor"}]}}, "DD-RSH-CAM": {"method": {"name": "DD-RSH-CAM supercell at one k-point, with the atoms relaxed from where r²SCAN left them after a search in PBEsol, and corrected for its size, with r²SCAN's changes of energy in a larger supercell of 160 atoms", "program": "Our DFT code, after the semilocal runs in VASP 6.6.1, with our own scripts for the search, the relaxations and the size correction", "known_error": "As it's run here, 20 levels of single donors were 0.15 eV from measured ones on average, or 50% of their mean depth, and mostly too deep. The tests of the method as it's run here weren't blind: the calculation, and our rules for which values count, were refined after results on those cases had been seen, though nothing was fitted to them. With an earlier build of VASP, no larger supercell and the atoms held, a blind test missed our pass mark on 17 donors, whose depths were 0.19 eV from measured ones on average (79% of the mean depth)."}, "values": {"host_band_gap_eV": 3.68, "stable_charges": [1, 0], "transition_levels": [{"charges": "+1/0", "rests_on": "a hydrogen-like model with r²SCAN's band mass", "above_valence_band_eV": 3.65, "below_conduction_band_eV": 0.03, "kind": "shallow donor"}]}}}, "agreement": "The functionals r²SCAN, HSE06 and DD-RSH-CAM agree that this defect can turn positive (a donor level), and that it is stable at a charge of +1 and 0. A level counts here however deep it is, and needn't dope the crystal. The one level that can be compared is (+1/0): r²SCAN, HSE06 and DD-RSH-CAM make it shallow by the same hydrogen-like model, and differ by under 1% of the gap. These results aren't independent: the hybrids start from r²SCAN's structures and spins, or from each other's, and try no other charge, and r²SCAN takes HSE06's band edges.", "formation_energy_from_the_elements_in_mid_gap": {"about": "The guest comes from its element at 0 K, and any atom that it replaces returns to its own, so no compound limits their chemical potentials. The Fermi level is in the middle of HSE06's gap, and each method has its own lowest charge there. The elements have r²SCAN's structures and magnetic orders in each method, but for weak moments and moves worth under 0.05 eV, and any change that r²SCAN found in a larger supercell is added in each. Unless it's noted otherwise, the r²SCAN and rev-vdW-DF2 values are VASP's, shifted by our DFT code's difference from it on single points in r²SCAN. The HSE06 value comes from the same code and supercells as its levels, with no dispersion forces. The rev-vdW-DF2 value comes from single points in VASP on r²SCAN's structures and spins, at each charge within 0.5 eV of the lowest in r²SCAN. HSE06's and rev-vdW-DF2's formation energies haven't been checked against measurements.", "r²SCAN": {"program": "VASP, shifted towards our DFT code", "charge": 1, "energy_eV": 2.68}, "HSE06": {"program": "our DFT code", "charge": 1, "energy_eV": 1.99, "by_charge_with_fermi_level_at_valence_band_top_eV": {"+1": 0.69}}, "rev-vdW-DF2": {"program": "VASP, shifted towards our DFT code", "charge": 1, "energy_eV": 2.12}, "agreement": {"on_the_sign": "they agree", "spread_eV": 0.69, "spread_as_percent_of_the_mean_size": 30}}, "explaining_quantities": {"about": "These are for the first supercell, and the charges that came out stable, except those whose energy is only an estimate. Each functional relaxes from the last one's structure, and stops once it's predicted to gain under 8 meV more (16 in r²SCAN, after its first step), so distances may be a few hundredths of an Å off its own minimum, or still the last one's. One k-point can split bonds that should be equal, by as much as 6% for a soft centre in a narrow gap, and so a splitting of that size doesn't show a real distortion. A guest's move off its site may be false too. Orbitals are Kohn–Sham ones at the supercell's one k-point, which misses the band edges, and count from that functional's own valence-band top with no correction for the cell's charge, so they aren't transition levels. The nearest atoms needn't all be bonded.", "host_band_edges_on_r²SCAN's_structure_with_the_mean_potentials_aligned": {"r²SCAN": {"valence_band_top_eV": 0.0, "conduction_band_bottom_eV": 1.66}, "HSE06": {"valence_band_top_eV": -0.75, "conduction_band_bottom_eV": 1.85}}, "host_static_permittivity_in_r²SCAN_principal_values": [10.5, 10.5, 10.5], "r²SCAN": {"moments_and_shares": "within VASP's atomic spheres", "nearest_atoms_of_the_replaced_atom_Å": {"O": [2.14, 2.14, 2.21, 2.21, 2.23, 2.23]}, "by_charge": {"+1": {"nearest_atoms_Å": {"O": [1.29, 1.31, 1.32, 3.06, 3.09], "In": [3.02]}, "guest_off_its_site_Å": 1.14, "largest_move_of_a_host_atom_Å": 0.99, "the_cell's_moment_μB": 0, "highest_filled_orbital": {"eV": 0.33, "percent_on_the_guest": 0}, "lowest_empty_orbital": {"eV": 2.47, "percent_on_the_guest": 0}}}}, "HSE06": {"moments_and_shares": "Hirshfeld's and Voronoi's, in our DFT code", "nearest_atoms_of_the_replaced_atom_Å": {"O": [2.14, 2.14, 2.2, 2.21, 2.22, 2.23]}, "by_charge": {"+1": {"nearest_atoms_Å": {"O": [1.27, 1.3, 1.31, 3.14], "In": [3.01, 3.08]}, "guest_off_its_site_Å": 1.16, "largest_move_of_a_host_atom_Å": 1.0, "the_cell's_moment_μB": 0, "highest_filled_orbital": {"eV": 0.19, "percent_on_the_guest": 0}, "lowest_empty_orbital": {"eV": 3.44, "percent_on_the_guest": 0}}}}, "DD-RSH-CAM": {"moments_and_shares": "Hirshfeld's and Voronoi's, in our DFT code", "nearest_atoms_of_the_replaced_atom_Å": {"O": [2.14, 2.14, 2.21, 2.21, 2.22, 2.22]}, "by_charge": {"+1": {"nearest_atoms_Å": {"O": [1.26, 1.28, 1.29, 3.19], "In": [2.98, 3.06]}, "guest_off_its_site_Å": 1.21, "largest_move_of_a_host_atom_Å": 1.02, "the_cell's_moment_μB": 0, "highest_filled_orbital": {"eV": 0.14, "percent_on_the_guest": 0}, "lowest_empty_orbital": {"eV": 4.55, "percent_on_the_guest": 0}}}}}, "structure": {"host": {"relaxed_in": "r²SCAN", "relaxed_by": "our DFT code", "cell": {"a": 10.157}, "sites": [["In", "8a", 0, 0, 0], ["In", "24d", 0.2839, 0, 0.25], ["O", "48e", 0.0954, 0.1401, 0.6322]], "starting_structure": "a measured one from the Crystallography Open Database"}, "defect_in_r²SCAN": {"supercell_vectors_Å": [[0.0, 0.0, -10.157], [0.0, 10.157, 0.0], [10.157, 0.0, 0.0]], "the_16_nearest_atoms_from_the_guest_by_charge_Å": {"+1": [["O", 0.89, -0.67, 0.65], ["O", -0.5, -0.42, -1.13], ["O", -0.52, 1.09, 0.53], ["In", -2.03, 0.41, 2.21], ["O", 2.23, 1.92, 0.84], ["O", 2.27, -1.13, -1.77], ["In", -2.02, -2.22, -0.74], ["O", -2.94, -1.01, 0.78], ["In", 0.51, -2.47, 2.09], ["O", -0.52, -0.93, 3.11], ["O", 1.8, 1.85, -2.13], ["In", 0.7, 2.6, 2.08], ["In", 0.71, -1.8, -2.97], ["O", -1.0, -3.32, 0.76], ["In", -1.96, 3.0, -0.18], ["In", -1.94, 0.46, -3.02]]}}}, "notes": {"on all the methods": ["Charges from +1 to −1 were calculated, in a supercell of 80 atoms whose images lie 10.2 Å apart. There, at one mean-value k-point, away from Γ, VASP relaxed 38 defect structures with PBEsol, and then, with r²SCAN, the best at each charge that the defect held. A relaxation stops, often at its first step in the second functional, once it is predicted to gain under 4 meV more in the first or 8 meV in the second (16 after its first step), and that gain is counted. One that runs out of steps may have up to 50 meV left. The size correction (after Kumagai and Oba) uses a static permittivity of 10.5. Of the structures in PBEsol, 12 began from random distortions on the reported site, at a charge of +1. Where PBEsol left other forms near the best there, the lowest few were relaxed in r²SCAN too. Last, one in PBEsol began from the best structure of a nearby charge. That stage found no clearly lower state that is counted. Each of two sites of In had its own search through the charges. The numbers here are for the site In2, on which the defect costs least in r²SCAN, to within 0.05 eV, at a charge of +1.", "At a charge of −1 the extra electrons spread widely from each of the search's usual starting structures that settled in PBEsol, whose conduction band lies too low. So four distorted starting structures were relaxed again at a k-point where that band lies 1.64 eV higher. The lowest structure that kept those electrons localised was relaxed in r²SCAN at the usual k-point, and kept them there too.", "The levels on the other site are only for information, and are from r²SCAN's energies in the first supercell, counted from HSE06's valence-band top. On In1 it costs 0.35 eV more in mid-gap, and has (+1/0) shallow, about 0.026 eV from the conduction-band bottom by a hydrogen-like model.", "Only the nearest neighbours are listed, so longer bonds may be left out.", "An element's sites are numbered in the order in which the structure lists them.", "Every value leaves out spin–orbit coupling, which in r²SCAN hardly changes the host's gap.", "The host was relaxed with its symmetry kept. On a coarser k-mesh that both codes took, VASP's gap with the supercell's PAW files differs from our DFT code's in HSE06 by +0.003 eV (+0.1%), and in DD-RSH-CAM by −0.003 eV (−0.1%).", "DD-RSH-CAM's share of exact exchange comes from the electronic permittivity in r²SCAN, and wasn't made self-consistent. Fitted to the screening in the random-phase approximation on r²SCAN's bands, its inverse range is 1.40 Å⁻¹.", "The search can still miss a lower structure. In 91 settled defects of a random sample, twelve further random starting structures at each charge that they held lowered the least energy at some Fermi level by over 0.1 eV in 11, in r²SCAN's first supercell. The median of those falls was 0.4 eV (17% of the gap), and the largest 1.9 eV. Counting unstable charges too, 27 of 424 states fell by over 0.1 eV. This record's values include no such further random structures.", "To scale any error here, 0.1 eV is 3.8% of this crystal's gap in HSE06. The tests and other runs of ours that the methods' notes cite mostly used earlier builds of the programs."], "on r²SCAN": ["Aligned by the mean electrostatic potential, HSE06's valence-band top lies 0.75 eV below r²SCAN's, and its conduction-band bottom 0.19 eV above r²SCAN's, whose gap is 1.66 eV with the supercell's settings. Unless it is said below, a deep level stays put while those edges move, so its depth changes by that edge's shift.", "With r²SCAN, VASP also relaxed the states that are stable or nearly so in a larger supercell, of 160 atoms whose images lie 14.4 Å apart, and corrected them likewise. That changed their energies by +0.01 eV at +1. The results include those changes, while the structures are the first cell's. Any other charge takes the change of the nearest one that was repeated. Counting from the valence-band top, the first cell alone gave (+1/0) shallow, about 0.026 eV from the conduction-band bottom by a hydrogen-like model.", "The level (+1/0) is shallow: no deeper state of its electron was found by a search that began in PBEsol, and a hydrogen-like model with a calculated band mass of 0.21 free-electron masses binds it by roughly 0.026 eV.", "At a charge of +1, it has 3 O at 1.29 to 1.32 Å, where In had 6 O at 2.14 to 2.23 Å (of which 3 O are now 3.06 to 3.34 Å away), and lies 1.1 Å off the site, and one O atom has moved 1.0 Å towards the defect's site.", "With the Fermi level at the valence-band top, the formation energy is 7.41 eV at a charge of −1. By these runs that charge is never stable, and in a larger cell the defect may not keep it.", "O₂ is taken as no richer than at 1000 K and 1 bar, and all else is at 0 K. With the Fermi level less than 0.19 eV above the valence-band top its energy is below zero, so it would form until it had pushed the Fermi level back.", "HSE06 often makes so wide a gap too narrow, by a few tenths of an eV or, in the widest, by over 2 eV, so levels may lie further from one edge or both than is given, and one just inside the true gap may be missed. The edges' error also passes into the formation energies of charged states, and of those with a shallow or localised carrier.", "The chemical potentials rest on energies at 0 K in r²SCAN, by our DFT code, of the elements, the host and any competing phases, each relaxed within its symmetry and searched for lower magnetic states in small cells. Those phases were picked from lists of known and predicted crystals by earlier calculations and learned potentials' estimates, so one may have been missed. Unmeasured cells that seem to be only the host with a little of the guest weren't counted.", "The potentials depend on a compound that is made of molecules, and is counted as a solid at 0 K. If it's a gas in a real growth, the defect's cost could differ by an eV or more."], "on HSE06": ["Our DFT code then relaxed the perfect cell and three of the defect's structures in HSE06, on the same lattice. The perfect cell's atoms hardly moved. The valence-band top and the gap of 2.61 eV are HSE06's by our DFT code for the crystal's own cell, whose atoms were relaxed likewise, but on a k-mesh and with its symmetry kept. That hardly changed the gap.", "At each structure's end our DFT code searched for a lower electronic state, with the net spin free. The atoms were held in that search, so it can miss a state that is lower only once they have moved. For the states that count it found none more than 0.03 eV lower.", "With r²SCAN, VASP also relaxed the states that are stable or nearly so in a larger supercell, of 160 atoms whose images lie 14.4 Å apart, and corrected them likewise. That changed their energies by +0.01 eV at +1. HSE06 wasn't run in that cell, and its energies at those charges are given the same changes. Any other charge takes the change of the nearest one that was repeated.", "As the Fermi level rises through the gap, the defect's charge goes from +1 to 0. (+1/0) is shallow: no deeper state of its electron was found, and a hydrogen-like model with a calculated band mass of 0.21 free-electron masses binds it by roughly 0.026 eV. No negative state was found to be stable in the gap.", "Counting from the valence-band top, the study from r²SCAN's energies, in the same gap, has (+1/0) shallow, about 0.026 eV from the conduction-band bottom by a hydrogen-like model.", "At a charge of +1, it has 3 O at 1.27 to 1.31 Å, where In had 6 O at 2.14 to 2.23 Å (of which 3 O are now 3.14 to 3.47 Å away), and lies 1.2 Å off the site, and one O atom has moved 1.0 Å towards the defect's site.", "In HSE06 some of the charge is in a band at a charge of 0, so that state is left out.", "The defect's own relaxation in HSE06 gained 0.09 eV at +1 and 0.52 eV at −1.", "These further numbers aren't settled. A state at a charge of 0 isn't counted, since some of the charge is in a band. If it is counted, then by HSE06's own states, at +1, 0 and −1, (+1/0) lies 0.58 eV inside the conduction band. The energy of so spread an electron depends on the cell. At its one k-point, the perfect crystal's lowest empty level lies 0.93 eV above the conduction-band bottom, and the electron gains up to 0.12 eV by exchange with itself.", "A shallow level's depth isn't the hybrid's own, since the model takes the mass and permittivity that the study in r²SCAN used. HSE06 often makes so wide a gap too narrow, by a few tenths of an eV or, in the widest, by over 2 eV, so levels may lie further from one edge or both than is given, and one just inside the true gap may be missed."], "on DD-RSH-CAM": ["Our DFT code then relaxed the perfect cell and three of the defect's structures in DD-RSH-CAM, on the same lattice. The perfect cell's atoms moved by up to 0.01 Å, which gained 0.03 eV, and the defect's structures were given the same moves beforehand. The valence-band top and the gap of 3.68 eV are DD-RSH-CAM's by our DFT code for the crystal's own cell, whose atoms were relaxed likewise, but on a k-mesh and with its symmetry kept. That hardly changed the gap. DD-RSH-CAM's share of exact exchange falls from 100% at short range to 23% at long range, which is the inverse of the crystal's electronic permittivity, and is half way between at 0.3 Å.", "At each structure's end our DFT code searched for a lower electronic state, with the net spin free. The atoms were held in that search, so it can miss a state that is lower only once they have moved. For the states that count it found none more than 0.03 eV lower.", "With r²SCAN, VASP also relaxed the states that are stable or nearly so in a larger supercell, of 160 atoms whose images lie 14.4 Å apart, and corrected them likewise. That changed their energies by +0.01 eV at +1. DD-RSH-CAM wasn't run in that cell, and its energies at those charges are given the same changes. Any other charge takes the change of the nearest one that was repeated.", "As the Fermi level rises through the gap, the defect's charge goes from +1 to 0. (+1/0) is shallow: no deeper state of its electron was found, and a hydrogen-like model with a calculated band mass of 0.21 free-electron masses binds it by roughly 0.026 eV. No negative state was found to be stable in the gap.", "Counting from the valence-band top, the study from r²SCAN's energies, in HSE06's gap of 2.6 eV, has (+1/0) shallow, about 0.026 eV from the conduction-band bottom by a hydrogen-like model.", "At a charge of +1, it has 3 O at 1.26 to 1.29 Å, where In had 6 O at 2.14 to 2.22 Å (of which 3 O are now 3.19 to 3.59 Å away), and lies 1.2 Å off the site, and one O atom has moved 1.0 Å off its site.", "In DD-RSH-CAM some of the charge is in a band at a charge of 0, so that state is left out.", "The defect's own relaxation in DD-RSH-CAM gained 0.26 eV at +1 and 0.65 eV at −1.", "These further numbers aren't settled. A state at a charge of 0 isn't counted, since some of the charge is in a band. If it is counted, then by DD-RSH-CAM's own states, at +1, 0 and −1, (+1/0) lies 0.33 eV inside the conduction band. The energy of so spread an electron depends on the cell. At its one k-point, the perfect crystal's lowest empty level lies 0.96 eV above the conduction-band bottom, and the electron gains up to 0.41 eV by exchange with itself.", "A shallow level's depth isn't the hybrid's own, since the model takes the mass and permittivity that the study in r²SCAN used. In our tests on oxides of Zn, Cd or main-group metals, DD-RSH-CAM's gap was usually wider than the measured one, in nine of them by 0.7 eV on average. So this gap may be too wide, and levels may lie nearer one edge or both than is given."]}, "run_times": ["HSE06 single point, with a search for lower states, in our DFT code (80 atoms): 14 s on one H100.", "HSE06 relaxation, with a search for lower states, in our DFT code, 4 runs (80 atoms): 12 to 35 s each on one H200.", "HSE06 band edges of the host in our DFT code (40 atoms): 54 s on 16 vCPUs (AMD EPYC).", "HSE06 relaxation of the host's own cell in our DFT code (40 atoms): 105 s on 8 vCPUs (AMD EPYC).", "HSE06 band edges of the host in our DFT code (40 atoms): 225 s on 8 vCPUs (Intel Xeon).", "DD-RSH-CAM single point, with a search for lower states, in our DFT code (80 atoms): 454 s on 8 vCPUs (AMD EPYC).", "DD-RSH-CAM relaxation, with a search for lower states, in our DFT code, 4 runs (80 atoms): 15 to 51 s each on one H200.", "DD-RSH-CAM band edges of the host in our DFT code (40 atoms): 102 s on 16 vCPUs (AMD EPYC).", "DD-RSH-CAM relaxation of the host's own cell in our DFT code (40 atoms): 226 s on 8 vCPUs (Intel Xeon).", "DD-RSH-CAM band edges of the host in our DFT code (40 atoms): 318 s on 8 vCPUs (AMD EPYC).", "HSE06 single point of a reference in our DFT code, 2 runs (1 to 4 atoms): 24 to 26 s each on 8 vCPUs (AMD EPYC).", "r²SCAN single point, with a search for lower states, in our DFT code, 2 runs (80 atoms): 42 to 49 s each on 8 vCPUs (AMD EPYC).", "r²SCAN single point of a reference in our DFT code, 2 runs (1 to 4 atoms): 4 s each on 8 vCPUs (AMD EPYC)."]}